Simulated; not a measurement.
{"formula": "CaMn2O4", "space_group": "Cmcm", "property": "orbital make-up of the electronic states", "method": {"name": "r²SCAN+U (U = 1.7 eV on Mn), with Löwdin's projections of the states", "program": "our DFT code", "known_error": "In our tests on eleven compounds of Cr to Ni, VASP's U, which acts on other orbitals than our DFT code's, gave the d states 1 to 9 points more of the valence edge, in one made the lowest empty state another band's, and moved the d states' centre up by up to 0.4 eV and the anion's p down by up to 0.6 in the five where those were compared, while another choice of orbitals often changes a share by 10 to 60% of itself."}, "notes": ["Our DFT code projects the states on free atoms' orbitals, made orthogonal by Löwdin's method, and our own script averages over energy, so counts and shares are approximate.", "A shell's centre is the mean energy of the middle 80% of its filled states, over all its element's atoms, and its marks are the means around their 10% and 90% points. Its count includes its share of the bonds, so a formally empty shell has one too.", "What a shell has below the lowest energy that is counted, as in the 2s bands of N, O and F, is left out, so its count can be short.", "Energies are from the valence-band top, and states are counted down to −12 eV. A shell may have gaps between its marks, so its centre is a mean and needn't be a level. Weight in a distant band can pull a mark far out, and the centre too.", "The U lowers the filled states of the shell that it acts on and raises the empty ones, so these figures depend on its size.", "The shares of the highest filled and the lowest empty state are means over any states that are degenerate with them. Those within 0.3 eV can differ, since a flatter band nearby can outweigh that state.", "The rest of the states lies in shells that aren't named, such as most elements' outer s, or in no orbital, as between the atoms. Most metals' empty p shells aren't projected on, so their neighbours' counts and shares take in part of that weight.", "The empty d shell of Ca is projected on for the shares, and not for the counts.", "The d shell of Ca is wide enough to take in part of the neighbours' states, so its weight in the filled states can be too high.", "The remaining notes are on the crystal's structure and ground state.", "In our tests on oxides, the gap in r²SCAN with a U missed measured ones by 0.5 eV on average, and was about as often too wide as too narrow.", "r²SCAN+U can choose the wrong magnetic order, or give one to a crystal that really has none."], "caution": "The crystal's structure or ground state is in some doubt; see the notes after the results.", "values": {"filled_shells": {"Mn 3d": {"electrons_per_atom": 4.9, "centre_eV": -4.3, "lower_mark_eV": -6.3, "upper_mark_eV": -1.8}, "O 2p": {"electrons_per_atom": 5.2, "centre_eV": -3.94, "lower_mark_eV": -6.2, "upper_mark_eV": -2.0}}, "shares_within_0.3_eV_of_the_valence_band_top_percent": {"O 2p": 54, "Mn 3d": 42, "Ca 3d": 1, "the rest": 3}, "shares_within_0.3_eV_of_the_conduction_band_bottom_percent": {"Mn 3d": 53, "O 2p": 33, "Ca 3d": 2, "the rest": 12}, "shares_of_the_highest_filled_state_percent": {"O 2p": 58, "Mn 3d": 40, "the rest": 1}, "shares_of_the_lowest_empty_state_percent": {"Mn 3d": 57, "O 2p": 27, "Ca 3d": 1, "the rest": 15}}, "structure": {"cell": {"a": 3.11, "b": 9.983, "c": 9.628}, "sites": [["Ca", "4c", 0, 0.1007, 0.25], ["Mn", "8f", 0, 0.3618, 0.0677], ["O", "4a", 0, 0, 0], ["O", "4c", 0, 0.4319, 0.25], ["O", "8f", 0, 0.2768, 0.6067]], "relaxed_in": "r²SCAN+U (U = 1.7 eV on Mn)", "starting_structure": "a calculated one from the Materials Project"}, "ground_state": {"method": "r²SCAN+U", "program": "our DFT code", "energy_above_hull_meV_per_atom": 47, "magnetic_order": "antiferromagnetic"}, "notes_on_the_results": {"notes": ["The remaining notes are on the crystal's structure and ground state.", "The crystal lies 47 meV per atom above another structure of this formula, a measured one (COD 9012372) in space group Pbcm.", "The electrons with a U may settle in several states, and this is the lowest that a search found in this cell."]}, "run_times": {"this_property": ["Our DFT code, r²SCAN+U single point with density of states, 2 runs (28 atoms, 90 k-points, 648-point k-mesh for the density of states, spin-polarised): 2.4 to 2.7 min each on 16 vCPUs (Intel Xeon).", "Of these, the runs added for the analysis of the shells (methods run: r²SCAN+U) used 38 vCPU-minutes.", "Of these, the runs added for the analysis of the band edges (methods run: r²SCAN+U) used 43 vCPU-minutes.", "A calculation may also rest on runs that weren't added for it."]}}